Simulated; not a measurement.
{"formula": "Mg2Sn", "space_group": "Fm-3m", "property": "point defect", "of": {"defect": "In on Sn's site"}, "method": {"name": "DD-RSH-CAM supercell at one k-point, with the atoms held where r²SCAN left them after a search in PBEsol, and corrected for its size", "program": "VASP 6.6.1, with our DFT code for the band gap and the permittivities, and pydefect 0.10.1 for the correction", "known_error": "Four deep acceptors' levels were 0.4 to 1.2 eV deeper than measured."}, "notes": ["Only the nearest neighbours are listed, so longer bonds may be left out.", "The values leave out spin–orbit coupling.", "The remaining notes are on the crystal's structure and ground state.", "With spin–orbit coupling a gap in r²SCAN is usually too narrow, so it needn't be nearer the real one than the gap without."], "caution": "Some of these results are doubtful; see the notes after them.", "values": {"host_band_gap_eV": 0.09, "stable_charges": [0, -1], "further_charges_may_be_stable": true, "transition_levels": [{"charges": "0/-1", "above_valence_band_eV": null, "below_conduction_band_eV": null}]}, "structure": {"cell": {"a": 6.76}, "sites": [["Mg", "8c", 0.25, 0.25, 0.25], ["Sn", "4a", 0, 0, 0]], "relaxed_in": "r²SCAN", "starting_structure": "a measured one from the Crystallography Open Database"}, "ground_state": {"method": "r²SCAN", "program": "our DFT code", "energy_above_hull_meV_per_atom": 0, "magnetic_order": "none"}, "notes_on_the_results": {"notes": ["Charges from +3 to −1 were calculated, in a supercell of 48 atoms whose images lie 11.7 Å apart. There, at one mean-value k-point, away from Γ, VASP relaxed 15 defect structures with PBEsol, and then, with r²SCAN, the best at each charge that the defect held. A relaxation stops, often at its first step in the second functional, once it is predicted to gain under 4 meV more in the first or 8 meV in the second, and that gain is counted. One that runs out of steps may have up to 50 meV left. The size correction (after Kumagai and Oba) uses a static permittivity of 22.", "VASP then ran DD-RSH-CAM on two of the defect's structures and on the perfect cell, with the atoms held. Those are the states that were stable in r²SCAN or might become so, and the hybrid hasn't tested any other charge. The valence-band top is the perfect cell's highest level, moved by r²SCAN's step from its k-point to the true top, and the gap of 0.1 eV is DD-RSH-CAM's by our DFT code. DD-RSH-CAM's share of exact exchange falls from 100% at short range to 7% at long range, which is the inverse of the crystal's electronic permittivity, and is half way between at 0.4 Å.", "As the Fermi level rises through the gap, the defect's charge goes from 0 to −1. (0/−1) isn't settled: at a charge of 0, not every starting structure settled in the search for a distortion that traps its hole. It isn't known whether the defect can turn positive.", "Counting from the valence-band top, the study from r²SCAN's energies, in HSE06's gap of 0.2 eV, has (0/−1) not settled.", "At a charge of −1, it has 8 Mg at 2.87 Å, where Sn had 8 Mg at 2.93 Å.", "These further numbers aren't settled. By DD-RSH-CAM's own states, at 0 and −1, (0/−1) lies 0.19 eV inside the valence band.", "The remaining notes are on the crystal's structure and ground state.", "In r²SCAN, a gap as narrow as this crystal's is often half the real one, or less."]}, "run_times": {"this_property": ["Our DFT code, r²SCAN DFPT permittivity and Born charges with their ground state (3 atoms, 6×6×6 k-mesh, 11×11×11 k-mesh for the density and further k-points of its own for the field's response): 44 s on 4 vCPUs (Intel Xeon Platinum 8259CL).", "Our DFT code, RPA@r²SCAN dielectric matrix at one q-point with its ground state (3 atoms, 2×2×2 k-mesh, 693 empty bands, 150 eV screening cutoff): 9 s on 4 vCPUs (Intel Xeon).", "Our DFT code, DD-RSH-CAM single point (3 atoms, 6×6×6 k-mesh): 15 s on 16 vCPUs (Intel Xeon).", "Our DFT code, DD-RSH-CAM's screened stand-in single point with band energies (3 atoms, 6×6×6 k-mesh, bands at 2 k-points): 17 s on 16 vCPUs (Intel Xeon).", "Our DFT code, r²SCAN single point (3 atoms, 5×5×5 k-mesh): 3 s on 4 vCPUs (Intel Xeon 6975P-C).", "Our DFT code, HSE06 single point with band energies (3 atoms, 6×6×6 k-mesh, bands at 2 k-points): 15 s on 16 vCPUs (Intel Xeon).", "Our DFT code, r²SCAN single point with band energies (3 atoms, 6×6×6 k-mesh, bands at 4 k-points): 3 s on 4 vCPUs (AMD EPYC).", "Our DFT code, r²SCAN DFPT Γ-point phonons, permittivity and Born charges with their ground state (3 atoms, 6×6×6 k-mesh, 9×9×9 k-mesh for the density and further k-points of its own for the field's response): 38 s on 4 vCPUs (AMD EPYC).", "pydefect, finite-size charge corrections, 19 runs: 1 to 3 s each on 4 vCPUs (AMD EPYC), summing to 39 s.", "Its runs, timed or not, include those on the perfect crystal, and the semilocal search for the defect's structures."]}}